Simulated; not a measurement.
{"formula": "Sr2Pt3CuSb4", "space_group": "P-4m2", "property": "plasma frequency and Fermi velocity", "method": {"name": "r²SCAN", "program": "The DFT code and BoltzTraP2 26.3.1", "known_error": "In our tests on 28 metals, its plasma frequencies missed the measured ones by 13% in the median and were mostly too high, most of all in the magnets Fe and FeSn, at 1.7 and 2.6 times the measured."}, "notes": ["BoltzTraP2 interpolated the bands from 1470 irreducible k-points. The sums over the Fermi surface are at 300 K, without spin–orbit coupling. The plasma frequency is Drude's, unscreened. All electrons are taken to have one mean free path λ, which isn't calculated. Correlations that make electrons heavier are left out."], "values": {"plasma_frequency_eV": 4.07, "rms_fermi_velocity_1e5_m_per_s": 6.25, "resistivity_times_mean_free_path_1e-16_ohm_m2": 20.6, "lowest_plasma_frequency_eV": 3.24, "highest_plasma_frequency_eV": 4.42, "resistivity_times_mean_free_path_along_best_axis_1e-16_ohm_m2": 17.6, "resistivity_times_mean_free_path_along_worst_axis_1e-16_ohm_m2": 31.1}, "structure": {"cell": {"a": 4.646, "c": 10.754}, "sites": [["Sr", "2g", 0, 0.5, 0.2394], ["Pt", "1a", 0, 0, 0], ["Pt", "2g", 0, 0.5, 0.6259], ["Cu", "1b", 0.5, 0.5, 0], ["Sb", "1c", 0.5, 0.5, 0.5], ["Sb", "1d", 0, 0, 0.5], ["Sb", "2g", 0, 0.5, 0.8725]], "relaxed_in": "r²SCAN", "starting_structure": "a calculated one from the Alexandria database"}, "ground_state": {"method": "r²SCAN", "program": "dft", "energy_above_hull_meV_per_atom": 35, "magnetic_order": "none"}, "notes_on_the_results": {"notes": ["The plasma frequency is 4.42 eV in the ab plane and 3.24 along c, with a root mean square of 4.07. On their own k-mesh, these sums have 0.38 states per eV and atom at the Fermi level.", "The resistivity times λ is 17.6 × 10⁻¹⁶ Ω m² in the ab plane and 31.1 along c, with a harmonic mean of 20.6."]}, "run_times": {"this_property": ["r²SCAN single point with band energies (10 atoms, 196 k-points, bands at 40 k-points): 34 s on 4 vCPUs (AMD EPYC).", "r²SCAN single point with band energies, 9 runs (10 atoms, 196 k-points): from 14 s (bands at 98 k-points) to 46 s (bands at 320 k-points) on 16 vCPUs (AMD EPYC), summing to 5.2 min.", "BoltzTraP2, band interpolation and Boltzmann transport, 5 runs (10 atoms, 5 bands): from 5 s (40 irreducible k-points) to 15 s (1,470 irreducible k-points) on 4 vCPUs (AMD EPYC), summing to 37 s.", "Together these used 88 vCPU-minutes."]}}